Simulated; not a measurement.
{"formula": "SrMg2Hf2O7", "space_group": "I4/mmm", "property": "refractive index and optical absorption", "method": {"name": "r²SCAN by independent particles, moved to HSE06's gap, without excitons, local fields, phonons or spin–orbit coupling", "program": "dft", "known_error": "In our tests on 54 crystals with direct gaps over 1.2 eV, it missed the refractive index measured below the gap by 3% on average, while Abbe numbers were about a quarter too high, and absorption near the edge was often only half the measured."}, "notes": ["The remaining notes are on the crystal's structure and ground state.", "The gap in r²SCAN is typically 20 to 30% too narrow, by our tests."], "caution": "Some of these results are doubtful; see the notes after them.", "values": {"refractive_index_at_long_wavelengths": 1.89, "electronic_permittivity": 3.57, "refractive_index_at_589_nm": 1.92, "refractive_index_at_589_nm_by_polarisation": {"across c": 1.92, "along c": 1.91}, "birefringence_at_long_wavelengths": 0.014, "birefringence_at_589_nm": 0.017, "abbe_number": 46, "onset_of_direct_absorption_at_1_per_μm_eV": 5.85, "onset_above_band_gap_eV": 0.53, "onset_of_direct_absorption_at_10_per_μm_eV": 6.48, "direct_absorption_at_589_nm_per_μm": 0, "efficiency_of_an_ideal_solar_cell_0.5_μm_thick_by_direct_absorption_percent": 0.0}, "structure": {"cell": {"a": 4.136, "c": 17.422}, "sites": [["Sr", "2a", 0, 0, 0], ["Mg", "4d", 0, 0.5, 0.25], ["Hf", "4e", 0, 0, 0.3838], ["O", "2b", 0, 0, 0.5], ["O", "4e", 0, 0, 0.263], ["O", "8g", 0, 0.5, 0.1196]], "relaxed_in": "r²SCAN", "starting_structure": "a calculated one from the Alexandria database"}, "ground_state": {"method": "r²SCAN", "program": "dft", "energy_above_hull_meV_per_atom": 74, "magnetic_order": "none"}, "notes_on_the_results": {"notes": ["Every transition is moved up by 1.08 eV, which makes the least direct gap 5.83 eV, as in HSE06. The band gap in HSE06 is 5.33 eV, and without phonons nothing is absorbed between the two.", "The transition across r²SCAN's least direct gap, at Γ, is allowed: its Kane energy 2|p|²/m is 2.69 eV, as a mean over polarisations (4.0 across c and 0.00 along c). That is summed over the 2 transitions within about 0.03 eV of the lowest.", "Some polarisation reaches 1 per μm at 5.84 eV, and at 6.30 eV all of them do, a spread of 0.46 eV. By axis, it is first reached at 5.84 eV across c and 6.30 eV along c.", "Up to 13 eV, the mean ε₂, smoothed, has peaks of 7.4 at 8.7 eV and 4.3 at 11.6 eV.", "Spin–orbit coupling, which is left out, narrows the least direct gap by 0.11 eV, and may move the onsets by as much.", "The onsets share the error of HSE06's gap. In our tests on crystals other than halides to which it gave 4 to 6 eV, HSE06 missed 14 measured band gaps by 0.4 eV on average, nearly always too narrow, and 28 edges of absorption by as much, either way."]}, "run_times": {"this_property": ["HSE06 single point with band energies (12 atoms, 75 k-points, bands at 3 k-points): 20 s on 16 vCPUs (AMD EPYC).", "r²SCAN single point with independent-particle optics, 2 runs (12 atoms, 100 k-points): 12 s (1 k-point for the optics, 38 empty bands) and 3.0 min (49 empty bands) on 4 vCPUs (AMD EPYC).", "Together these used 18 vCPU-minutes."]}}